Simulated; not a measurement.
{"formula": "RbFeTaSe3", "space_group": "P2_1/m", "property": "Bader charges", "method": {"name": "r²SCAN, with Bader's analysis of the density", "program": "our DFT code", "known_error": "In our tests on over 100 crystals, our DFT code's and VASP's mean charges of an element differed by 0.01 e in the median, and by about 0.3 e at most, in perchlorates, where our DFT code's match a calculation with all the electrons."}, "notes": ["Sites are numbered by element in the order of the structure's list, and are given only where an element's atoms differ by 0.05 e or more.", "A Bader charge is not an oxidation state: in a salt it's usually smaller, and in an alloy it also counts how the atoms share the space.", "Our own script averages the atoms' charges, and gives any maximum of the density on a bond between two like atoms of a non-metal or metalloid to those atoms.", "The values leave out spin–orbit coupling.", "The remaining notes are on the crystal's structure and ground state.", "r²SCAN's large moments can open a gap in a chalcogenide or pnictide of Fe, Co or Ni that is really a metal, as FeSe is, though a real gap may also be over twice as wide.", "r²SCAN can choose the wrong magnetic order, or give one to a crystal that really has none.", "r²SCAN puts the magnetic metals Cr, Fe and Co too low in energy beside many of their compounds, so this crystal's energy above the hull may be too high."], "caution": "The crystal's structure or ground state is in some doubt; see the notes after the results.", "structure": {"cell": {"a": 8.91, "b": 3.684, "c": 10.047, "beta": 117.87}, "sites": [["Rb", "2e", 0.245, 0.25, 0.2375], ["Fe", "2e", 0.4151, 0.25, 0.8958], ["Ta", "2e", 0.7933, 0.25, 0.3192], ["Se", "2e", 0.3921, 0.25, 0.6462], ["Se", "2e", 0.7333, 0.25, 0.0439], ["Se", "2e", 0.9684, 0.25, 0.6267]], "relaxed_in": "r²SCAN", "starting_structure": "a guess, made by putting other elements into a known structure and scaling its cell"}, "values": {"mean_charges_e": {"Rb": 0.81, "Fe": 0.49, "Ta": 1.67, "Se": -0.99}, "charges_of_unlike_sites_e": {"Se1": -0.99, "Se2": -0.97, "Se3": -1.02}, "mean_basin_volumes_Å3": {"Rb": 27.6, "Fe": 12.8, "Ta": 14.0, "Se": 30.4}}, "ground_state": {"method": "r²SCAN", "program": "our DFT code", "energy_above_hull_meV_per_atom": 43, "magnetic_order": "antiferromagnetic", "kind_of_order_is_decided_in_this_method": false}, "notes_on_the_results": {"notes": ["The remaining notes are on the crystal's structure and ground state.", "The magnetic order is undecided, since the lowest states are too close to rank with confidence."]}, "run_times": {"this_property": ["Our DFT code, r²SCAN single point with Bader charges (24 atoms, 160 k-points, spin-polarised): 93 s on 16 vCPUs (Intel Xeon)."]}}